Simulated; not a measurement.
{"property": "capture of carriers at a defect's level", "host": "monoclinic HfO₂", "formula": "HfO2", "space_group": "P2_1/c", "defect": "Ir on a site of Hf", "symbol": "Ir_Hf", "level": "(-1/-2)", "series": ["Capture at the levels of Ir_Hf in monoclinic HfO₂", "Capture at the (-1/-2) level of Ir_Hf in monoclinic HfO₂, alone and with a neighbouring defect", "Capture at the (-1/-2) level of defects on a site of Hf in monoclinic HfO₂", "Capture at the (-1/-2) level of Ir on a cation's site, in several hosts"], "method": "Every value is calculated by DFT, and not measured, in our plane-wave PAW DFT code. Each is under its method's name: the screened hybrid HSE06; DD-r²SCAN, which is r²SCAN with a share of 1/ε∞ = 0.22 of unscreened exact exchange; the middle-range hybrid HISS; or plain r²SCAN, whose gap is too narrow. The cell has 144 sites, on r²SCAN's lattice, with one mean-value k-point and smooth cutoffs centred on 510 eV (HSE06 and HISS) and 570 eV (DD-r²SCAN and r²SCAN). Each charge's start came from a search of many sites, shapes and spins in r²SCAN and HSE06. HSE06 relaxed those starts. To find two states that a downhill path joins, one charge's structure is then given the other charge and relaxed. Each method relaxed both states at those spins, and followed each along the line through the minima, with closed shells kept unpolarised. Lower electronic states were searched for at both minima's structures, and not at the other points. The points take a looser SCF tolerance than the default, which moved a test's energy by under 0.2 meV. Where the carrier leaves its orbital on the defect, the difference of the two curves is extended as a straight line. Levels have Kumagai and Oba's correction (Phys. Rev. B 89, 195205), and count from that method's own band edges. The ions beyond the cell are added, as a second vibration that a point charge displaces, to the relaxation energies, Huang–Rhys factors, light, barriers and cross-sections. Cross-sections follow Alkauskas, Yan and Van de Walle (Phys. Rev. B 90, 075202), on each method's anharmonic curves. All take HSE06's electron–phonon coupling with the bands within 26 meV of the edge, uncorrected for the cell's charge, and a point charge's Sommerfeld factor at HSE06's harmonic mean mass. That analysis is by our own code. There is no spin–orbit coupling, dispersion term, vibrational entropy or narrowing of the gap by vibrations.", "lab_check": {"result": "This kind missed most of the marks that were set before it was compared with measurements. Only its levels passed. The figures are HSE06's, mostly for Si, Ge and GaN, and no gate oxide or silicon nitride was checked.", "levels": "Passed in HSE06 and DD-r²SCAN, and missed in the other two. 55 of 57 were found, and missed by 0.13 eV on average (10% of the gap), and by up to 0.67. DD-r²SCAN's missed by 0.13, HISS's by 0.18 and r²SCAN's by 0.28. Differences within a host missed by 0.14 eV, which is 90% of their mean size, though those over 0.2 eV had the right sign in 93% of pairs. The only three in oxides (Ga₂O₃ and ZnO) were all about 0.4 eV too shallow (34 to 71% of their depth). HSE06's gaps of GaN and AlN are 8% too narrow, and the other hybrids' 5 to 16% too wide. Oxides' gaps may be further off.", "relaxation_energies": "Missed. 20 were too large by 0.17 eV on average (53% of the measured mean), as an offset and not a factor, and the other hybrids' were larger still. In GaN about 0.07 eV of that comes from how the measured ones are defined. Changes within a host were good to 28%, and those over 0.1 eV had the right sign in 96% of pairs. Ten phonon energies were 37% too low, largely as they leave out the ions beyond the cell.", "light": "Missed. All 16 energies were too low, by 0.45 eV on average (17%; DD-r²SCAN's missed by 12% and HISS's by 11%) and by up to 1.3 in ZnO, though changes over 0.2 eV within a host all had the right sign. Ten widths in GaN were within 11% on average, but their order was unreliable.", "cross_sections": "Missed badly. 30 of 44 got a value. The 16 that release under three times their relaxation energy were off by a median factor of 10, and by up to 10⁵. The other 14 were off by a median factor of about 6,000, and by up to 10¹⁰ or more, nearly all too low, as were all 7 at attractive centres.", "barriers": "Missed. The cross-sections' own had a value for only 11, which missed by 0.02 eV on average, or as much as their size. Of the 16 classical barriers on the curves, 8 were under 0.1 eV, and the rest were 0.12 to 2.3 eV. So a high barrier or a small cross-section here doesn't show that the real capture is slow."}, "known_error": "A random sample, of 69 levels of 25 defects, was repeated in HSE06 in a cell about twice as large, at one k-point. In gaps over 2 eV the levels moved by 0.3% of the gap on average, the relaxation energies by 1.5% of their mean and the barriers by 5% of theirs. In narrower gaps those were 1.3%, 7% and 27%, the last mostly in a few cases. Cross-sections typically moved under twofold, but at worst by over 10⁵ (in Ge). By the later, fuller set of those repeats, about one in nine distances between the minima, and one in seven Huang–Rhys factors, moved by 10% or more. Searching 26 crossings in all coordinates changed their barriers by about 20% of their mean, and lowered 5 by over 0.1 eV. In a small cell, VASP's HSE06 repeated 172 sums of the two relaxation energies to 0.3% of their mean in the wider gaps, and to 0.5% in the narrower. In one more it ended in another electronic state, and was 55% higher. A barrier that rests on an extended curve is rough. Searching 47 defects again, with three times the random moves, found a state that was over 0.1 eV lower at 5 of their 154 stable charges (3%), all in oxides.", "definitions": "Q is the mass-weighted distance along the straight line from the higher charge's minimum (x = 0) to the lower's (x = 1). A charge's relaxation energy is its energy at the other's structure above its own minimum. Its phonon energy is from the cell's curvature along Q about that minimum, and its Huang–Rhys factor counts the phonons in its relaxation. A barrier on the curves is the least classical energy at which the two states meet, with the carrier at its band's edge. Tunnelling or a crossing off the line can make a real activation energy far lower, and a repulsive centre's field adds to it. Marcus's is (released − λ)²/4λ, for the mean relaxation energy λ, where the two are within twofold. A capture is inverted if it releases more than the final charge's relaxation energy. Light's energies are vertical ones, between the level and that band's edge. They're given where they lie in the gap and both charges keep the carrier on the defect, and don't show that it glows. A width is at half height, for a Gaussian. It takes one vibration along the line for all those in the cell, and so is narrower than they would give wherever soft and stiff ones both take part. A cross-section is for direct capture by many phonons alone, into one final structure, and is the coefficient over √(3kT/m), with the density-of-states mass. It leaves out capture through excited or hydrogen-like states, other vibrations, Auger capture and light, so a real one can be far larger. The carrier is taken to be in its band, though many oxides trap holes by themselves. A host's atom between the sites, with an empty site beside it, has sometimes just swung aside by about 1 Å, with its bonds whole. A small v is a vacancy.", "notes_with_values_in_HSE06_unless_they_name_another_method": ["In this host HSE06 traps a hole with no defect, about 0.11 eV from its band's edge. So a defect binds one only by as much as its level is deeper than that.", "Some of these results are doubtful; see the notes after them."], "band_gap_eV": {"HSE06": 5.72, "DD-r²SCAN": 6.58, "HISS": 6.58, "r²SCAN": 4.59}, "level_above_valence_band_eV": {"HSE06": 4.74, "DD-r²SCAN": 5.09, "HISS": 5.43, "r²SCAN": 3.87}, "distance_between_the_minima_u½Å": {"HSE06": 15.14, "DD-r²SCAN": 14.83, "HISS": 14.48, "r²SCAN": 15.57}, "longest_move_of_an_atom_Å": {"HSE06": 1.01, "DD-r²SCAN": 0.99, "HISS": 0.97, "r²SCAN": 1.04}, "part_of_each_relaxation_energy_from_ions_beyond_the_cell_eV": 0.28, "states": [{"charge": -1, "net_spin_μB": 0, "structure_in_HSE06": "One Ir lies 0.30 Å from a 7-fold site of Hf, with 6 O at 1.99 to 2.21 Å.", "relaxation_energy_eV": {"HSE06": 3.18, "DD-r²SCAN": 3.31, "HISS": 3.31, "r²SCAN": 3.12}, "phonon_energy_meV": {"HSE06": 26, "DD-r²SCAN": 26, "HISS": 27, "r²SCAN": 25}, "Huang_Rhys_factor": {"HSE06": 120.0, "DD-r²SCAN": 120.0, "HISS": 120.0, "r²SCAN": 120.0}}, {"charge": -2, "net_spin_μB": 1, "structure_in_HSE06": "One Ir lies 0.79 Å from a 7-fold site of Hf, with 4 O at 1.93 to 2.07 Å.", "relaxation_is_a_rough_one_from_an_extended_curve_in": "HSE06, HISS and r²SCAN", "relaxation_energy_eV": {"HSE06": 1.9, "DD-r²SCAN": 1.72, "HISS": 1.84, "r²SCAN": 1.67}, "phonon_energy_meV": {"HSE06": 16, "DD-r²SCAN": 16, "HISS": 17, "r²SCAN": 16}, "Huang_Rhys_factor": {"HSE06": 100.0, "DD-r²SCAN": 91.0, "HISS": 97.0, "r²SCAN": 89.0}}], "electron_capture": {"reaction": "Ir_Hf(-1) + e⁻ → Ir_Hf(-2)", "centre": "repulsive", "energy_released_eV": {"HSE06": 0.98, "DD-r²SCAN": 1.49, "HISS": 1.14, "r²SCAN": 0.71}, "barrier_rests_on_an_extended_curve_in": "HSE06, HISS and r²SCAN", "barrier_on_the_curves_eV": {"HSE06": "0.3 to 0.5, by where the extension begins", "DD-r²SCAN": 0.04}, "Marcus's_barrier_eV": {"HSE06": 0.24, "DD-r²SCAN": 0.1, "HISS": 0.2, "r²SCAN": 0.3}, "absorbed_light_that_frees_the_carrier_eV": {"HSE06": 4.16, "DD-r²SCAN": 4.8, "HISS": 4.45, "r²SCAN": 3.83}, "direct_multiphonon_cross_section_at_300_K_cm²": {"DD-r²SCAN": 8.3e-16, "HISS": 5.6e-20, "r²SCAN": 6.4e-24}, "its_range_among_the_hybrids_in_decades": 4.2, "in_HSE06": {"coupling_eV_per_u½Å": 0.015, "coupling_taken_at": "Ir_Hf(-2)", "Sommerfeld_factor_at_300_K": 0.009}}, "hole_capture": {"reaction": "Ir_Hf(-2) + h⁺ → Ir_Hf(-1)", "centre": "attractive", "energy_released_eV": {"HSE06": 4.74, "DD-r²SCAN": 5.09, "HISS": 5.43, "r²SCAN": 3.87}, "barrier_rests_on_an_extended_curve_in": "HSE06, DD-r²SCAN, HISS and r²SCAN", "Marcus's_barrier_eV": {"HSE06": 0.48, "DD-r²SCAN": 0.66, "HISS": 0.79, "r²SCAN": 0.23}, "emitted_light_eV": {"HSE06": 1.56, "DD-r²SCAN": 1.78, "HISS": 2.12, "r²SCAN": 0.76}, "its_width_at_0_K_eV": {"HSE06": 0.39, "DD-r²SCAN": 0.41, "HISS": 0.4}, "doubts_on_the_cross_section": "In r²SCAN the curves cross close to the minimum at which the coupling was taken, where a coupling that is linear in the move vanishes, so the cross-section may be off tenfold or more, mostly by being too small. An attractive centre often captures much faster through its hydrogen-like states.", "direct_multiphonon_cross_section_at_300_K_cm²": {"HSE06": 7.6e-24, "DD-r²SCAN": "under 1e-24", "HISS": "under 1e-24", "r²SCAN": 6.3e-17}, "in_HSE06": {"coupling_eV_per_u½Å": 0.0039, "coupling_taken_at": "Ir_Hf(-2)", "Sommerfeld_factor_at_300_K": 30.0, "coefficient_at_300_K_cm³_per_s": 5e-17, "cross_section_cm²": {"150 K": 1.6e-24, "450 K": 4.7e-23}, "its_activation_energy_near_300_K_eV": 0.09}}, "agreement_between_methods": {"the_level_lies": {"in the gap's upper half": "HSE06, DD-r²SCAN, HISS and r²SCAN"}, "the_lower_barrier_on_the_curves_is": {"the electron's": "DD-r²SCAN and HISS", "the hole's": "r²SCAN"}, "the_electron's_capture_is": {"not inverted": "HSE06, DD-r²SCAN, HISS and r²SCAN"}, "the_hole's_capture_is": {"inverted": "HSE06, DD-r²SCAN, HISS and r²SCAN"}, "range_of_λ_among_the_hybrids_as_percent_of_its_mean": 2}, "atoms_in_HSE06": {"orbital_that_takes_the_carrier": "By Löwdin's projections at x = 0.44 and one k-point, which can make like atoms differ, it has 64% on Ir1 (mostly d), 7% on O6 (mostly p), 6% on O4 (mostly p) and 6% on O2 (mostly p), and 1% on the half of the atoms that is furthest from the defect.", "bonds_and_near_distances_that_change_most_Å_from_-1_to_-2": ["O2–Ir1 1.997 → 2.959", "O3–Ir1 2.077 → 3.020", "O5–Ir1 2.156 → 3.093", "O7–Ir1 2.874 → 2.073", "O6–Ir1 2.209 → 1.986", "O4–Ir1 2.090 → 1.929"], "columns": "atom | place at x = 0, in Å from the defect's middle | move to x = 1, in Å | moments at x = 0 and 1, in μB | Bader charges likewise", "nearest_atoms": ["Ir1 | 0.00 0.00 0.00 | 0.17 0.10 -0.99 | 0.00 0.82 | 1.50 1.05", "O2 | 0.72 0.83 1.67 | -0.08 -0.04 0.18 | 0.00 0.01 | -1.23 -1.30", "O3 | -1.13 -1.46 0.96 | -0.20 -0.12 0.07 | 0.00 0.01 | -1.31 -1.35", "O4 | 1.03 1.55 -0.95 | 0.07 0.24 0.07 | 0.00 0.08 | -1.26 -1.24", "O5 | -1.66 1.20 0.68 | -0.23 0.19 0.24 | 0.00 0.00 | -1.33 -1.37", "O6 | -0.74 -1.25 -1.67 | -0.03 -0.25 -0.04 | 0.00 0.05 | -1.33 -1.32", "O7 | -1.40 1.35 -2.12 | 0.07 -0.15 0.21 | 0.00 0.00 | -1.36 -1.32", "Hf1 | -0.50 -2.92 2.36 | -0.03 0.00 -0.01 | 0.00 0.00 | 2.76 2.75"]}, "curves_in_HSE06": {"columns": "x | Q in u½Å | the cell's energy in eV above its own minimum, of Ir_Hf(-1) | of Ir_Hf(-2). Brackets mark a point that the curve leaves out, as one charge's electrons are changing their state there or before it, and a dash one that wasn't obtained.", "points": ["-0.33 | -4.97 | 2.597 | –", "-0.25 | -3.72 | 1.409 | (2.683)", "-0.17 | -2.52 | 0.617 | (1.889)", "-0.09 | -1.43 | 0.189 | (1.458)", "0.00 | 0.00 | 0.000 | (1.237)", "0.11 | 1.68 | 0.208 | (1.265)", "0.22 | 3.36 | 0.702 | 1.369", "0.33 | 5.05 | 1.270 | 1.419", "0.44 | 6.73 | 1.735 | 1.311", "0.56 | 8.41 | 2.038 | 1.028", "0.67 | 10.09 | 2.235 | 0.662", "0.78 | 11.78 | 2.419 | 0.318", "0.89 | 13.46 | 2.647 | 0.082", "1.00 | 15.14 | 2.896 | 0.000", "1.15 | 17.34 | 3.385 | 0.153", "1.28 | 19.37 | (4.064) | 0.638", "1.41 | 21.29 | – | 1.364", "1.56 | 23.62 | – | 2.639"]}, "host_crystal": {"primitive_cell_Å": ["5.1136 0.0000 -0.0068", "0.0000 5.1816 0.0000", "-0.8647 0.0000 5.2237"], "supercell_matrix": [[-1, 2, -1], [1, 2, 1], [2, -1, -1]], "nearest_image_Å": 12.4, "means_over_directions_in_r²SCAN": {"optical_permittivity": 4.55, "static_permittivity": 17.6, "mean_longitudinal_optical_phonon_meV": 83}, "masses_of_one_band_and_valley_in_HSE06": {"electron": {"density_of_states": 1.6, "harmonic_mean": 1.3}, "hole": {"density_of_states": 3.1, "harmonic_mean": 2.7}}}, "notes_on_the_results": {"notes_with_values_in_HSE06_unless_they_name_another_method": ["At the other charge's structure Ir_Hf(-1) has a lower electronic state than the one whose values are given: by 0.73 eV in HSE06 (net spin 2 μB), 0.98 eV in DD-r²SCAN (net spin 2 μB), 0.77 eV in HISS (net spin 2 μB) and 0.86 eV in r²SCAN (net spin 2 μB).", "Ir_Hf(-2) is never the lowest charge (a negative U), by at least 0.32 eV: -1 and -3 are equal at 4.42 eV from the valence band's edge.", "In HSE06 and r²SCAN the carrier changes its orbital on the defect between the minima. The curves keep to one orbital, so barriers beyond that change are less sure.", "In HSE06, DD-r²SCAN and HISS an atom moves by over 0.6 Å, so one straight vibration describes the change only roughly.", "In r²SCAN a curve has a hump between the minima, so the straight line is a poor path, and its barriers, phonon energies and cross-sections may be far off."]}, "run_times": ["HSE06 relaxation and search for lower electronic states in our DFT code, 3 runs (144 atoms): 30 to 45 s each on one H200.", "HSE06 in our DFT code: both charges' relaxations, the points of both curves, and the searches for lower electronic states (144 atoms): 382 s on one H200.", "HSE06 relaxation of the perfect supercell, and band edges in the primitive cell, in our DFT code (144 atoms): 19 s on one H200.", "HSE06 electron–phonon couplings with the band edges in our DFT code (144 atoms): 185 s on one H200.", "DD-r²SCAN in our DFT code: both charges' relaxations, the points of both curves, and the searches for lower electronic states (144 atoms): 547 s on one H200.", "DD-r²SCAN relaxation of the perfect supercell, and band edges in the primitive cell, in our DFT code (144 atoms): 26 s on one H200.", "HISS in our DFT code: both charges' relaxations, the points of both curves, and the searches for lower electronic states (144 atoms): 498 s on one H200.", "HISS relaxation of the perfect supercell, and band edges in the primitive cell, in our DFT code (144 atoms): 49 s on one H200.", "r²SCAN in our DFT code: both charges' relaxations, the points of both curves, and the searches for lower electronic states (144 atoms): 1,682 s on 32 vCPUs (AMD EPYC).", "r²SCAN relaxation of the perfect supercell, and band edges in the primitive cell, in our DFT code (144 atoms): 21 s on 32 vCPUs (AMD EPYC)."]}